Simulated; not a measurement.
{"formula": "SrFePuO6", "space_group": "P-31c", "property": "band gap", "method": {"name": "HSE06, without phonons or spin–orbit coupling", "program": "dft", "known_error": "We have no test on such magnets, and in our tests on four magnetic dioxides of actinides HSE06 missed the measured gap by 0.3 eV on average."}, "notes": ["The least direct gap is taken within one spin.", "HSE06's band edges were sought on its k-mesh, at points where the ground state's bands lie at or near their edges, and where its own levels pointed to a narrower gap. So a place that symmetry doesn't fix is usually taken from those bands, and is only rough.", "Excitations within a partly filled d shell can absorb light far below this gap.", "Spin–orbit coupling, which is left out, splits a partly filled f shell, and may change this gap markedly.", "Coordinates of k are in the reciprocal axes of the conventional cell.", "The remaining notes are on the crystal's structure and ground state.", "A partly filled 5f shell has several states in r²SCAN, and a calculation can end in one that is up to 0.1 eV per atom above the lowest, with another gap and another ranking of the magnetic orders.", "r²SCAN puts the filled 5f levels of plutonium too high and the empty ones too low, so the real gap may be much wider than r²SCAN's, as it was by 1.5 to 2 eV in our tests of three dioxides.", "r²SCAN+U can choose the wrong magnetic order, or give one to a crystal that really has none."], "caution": "The crystal's structure or ground state is in some doubt; see the notes after the results.", "values": {"band_gap_eV": 2.75, "gap_type": "indirect", "valence_top_at": "M", "conduction_bottom_at": "Γ", "least_direct_gap_eV": 2.79, "least_direct_gap_at": "near k = (0.64, −0.32, 0.19)", "band_gap_with_spin_orbit_eV": null, "sizes_of_the_largest_moments_within_atomic_spheres_μB": {"Fe": 4.01, "Pu": 1.3}}, "structure": {"cell": {"a": 5.334, "c": 10.715}, "sites": [["Sr", "2b", 0, 0, 0], ["Fe", "2c", "1/3", "2/3", 0.25], ["Pu", "2d", "2/3", "1/3", 0.25], ["O", "12i", 0.0042, 0.371, 0.6481]], "relaxed_in": "r²SCAN+U (U = 2.5 eV on Fe)", "starting_structure": "a calculated one from the Alexandria database"}, "ground_state": {"method": "r²SCAN+U", "program": "dft", "energy_above_hull_meV_per_atom": 72, "band_gap_eV": 1.6, "band_gap_with_spin_orbit_eV": 1.34, "magnetic_order": "ferromagnetic", "kind_of_order_is_decided_in_this_method": false}, "notes_on_the_results": {"notes": ["Both edges belong to the majority spin.", "HSE06 with spin–orbit coupling isn't set up here for magnets. The change that the coupling makes in r²SCAN+U would leave a gap of 2.49 eV, but what it does to this partly filled shell there needn't hold in HSE06.", "The remaining notes are on the crystal's structure and ground state.", "The ground state's moments on plutonium are the spins alone, without the orbital moments that spin–orbit coupling brings. The real moments on plutonium, and their order, may be quite different, or they may vanish.", "The magnetic order is undecided, since the lowest states are too close to rank with confidence.", "The gap depends on the order: in r²SCAN+U and on the same k-points, another state, with opposed spins and no net moment, has a gap that is 0.07 eV wider."]}, "run_times": {"this_property": ["HSE06 single point with band energies, 2 runs (18 atoms, 32 k-points, bands at 1 k-point, spin-polarised): 2.0 to 2.6 min each on 16 vCPUs (AMD EPYC).", "PBEsol+U single point, 2 runs (18 atoms, 12 k-points, spin-polarised): 13 to 17 s each on 4 vCPUs (Intel Xeon).", "PBEsol+U search for the lowest filling of the orbitals (18 atoms, 12 k-points, spin-polarised, light settings): 76 s on 4 vCPUs (AMD EPYC).", "Together these used 81 vCPU-minutes."]}}